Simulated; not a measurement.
{"material": "amorphous SiO₂/largely crystalline HfO₂ with an oxide layer of C, at 10.9×10¹⁴ cations/cm²", "family": "thinner and thicker dipole layers between amorphous silica and largely crystalline hafnia", "design": {"dopant": "C", "codopant": null, "share": 50, "cations": 12}, "added_cations_1e14_per_cm2": {"C": 10.88}, "method": "Learned potentials made this structure. NEP89 quenched the two films, and PET-MAD relaxed them, and then, with every mass set to 25 u, melted the middle of the stack at 5000 K, held it at 3200 K for 4.5 ps, cooled it to 1400 K in 9 ps and then to 100 K, and relaxed it. r²SCAN at 500 eV (PAW, Γ point, dipole correction) then relaxed it for up to 12 steps, towards 0.12 eV/Å. Atoms tagged 0 stayed where the potentials put them, and those tagged 2 moved as one body. The undoped stacks' and crystalline oxides' values were calculated beforehand in the DFT code, with the same PAW files. A threshold shift is the vacuum step of a blank, which is the same stack with a layer of HfO₂, less this stack's. In trials with C alone, at eight cations a cell, no chain of bonds joined the silica to the hafnia in 12 of 16 cells. The shift of such a cell is that of two separate faces with the oxide between them, and not of a bonded gate stack. About half of the carbon was free CO₂. The blank's layer has as many cations as this one. What HSE06 adds to the blank is taken from a blank with eight. No cell was tested for whether bonds still join the silica to the hafnia.", "check_against_measurements": "At this dose the method failed its check. With La, Al and Y, mean shifts from the blank were 0.37 V off, where predicting no shift gives 0.29, though the three came out in the measured order. From the stack with no layer, which wasn't the check's zero, they were 0.20 V off. The measured values were interpolated or scaled from other doses, and the other elements and quantities are unchecked at this one. No measured shift was compared for C.", "limits": "There is no silicon channel, gate metal or fixed charge, and the layer was put at the interface by hand. The potentials have no explicit long-range electrostatics. PET-MAD's energies favour large dipoles more than r²SCAN's do, so it probably exaggerates differences between layers. The slab's free faces can set its gap. The melt's height is fixed by an assumed volume for each oxide, which the added thickness mostly repeats.", "note": "This is one small glass. Its step scatters from glass to glass by 0.6 to 1.2 V, depending on the layer, so only the mean of many is a prediction. A state's shares are as the DFT code divides it among the atoms, and another division would give other shares.", "zero_of_the_shifts": "The blank only adds HfO₂ to HfO₂, which should shift nothing, yet its vacuum step lies 0.41 ± 0.05 V from that of the stack with no layer, for an unknown cause. So the zero of these shifts is unsure by about that much, and those from the blank were mostly more negative than the measured ones.", "r2SCAN": {"vacuum_step_hafnia_less_silica_eV": -0.551, "slab_gap_eV": 4.504, "highest_filled_state_shares": {"O": 0.95, "Si": 0.0, "Hf": 0.05, "C": 0.0}, "lowest_empty_state_shares": {"O": 0.49, "Si": 0.05, "Hf": 0.44, "C": 0.02}, "threshold_shift_V": -0.807, "largest_force_left_eV_per_angstrom": 0.865, "dopants": {"C": {"effective_coordination_number": 2.06, "oxygen_bond_angstrom": 1.172, "share_of_its_oxygens_on_Si": 0.0, "share_of_its_oxygens_on_Hf": 0.2}}, "Si_O_Si_bridges": 48, "oxygens_on_one_Si": 0, "O_O_bonds": 0}, "structure_from_the_learned_potentials": {"cell_angstrom": [10.5, 10.5, 32.0], "elements": "O Si O Si O O O Si Si Si Si O O O O O O O Si O O O O O O O O Si Si O O O Si Si Si Si O O O O O Si O Si Si O O Si O O O Si Si Si O O Si O O O O O O O O O O Si Si O O Si O O O O Hf O Hf O Hf O O O O O O O Hf O O O O Hf O Hf Hf Hf Hf Hf O O O O O O O O Hf Hf O O O O O O O O Hf Hf O O Hf O Hf O O Hf O Hf O Hf O O Hf O Hf O Hf Hf O Hf O O O O O O C O C O O O O C O C O C O O C C O O O C O C O C O O O O C C O O", "tags": "111000110111011110001100110111010010110011110001111000000001000001000001122112111111121221121221221122221211112111222112122222222112112122121122111111111111111111111111111111111111", "positions_angstrom": [[8.116, 5.971, 11.945], [3.489, 2.112, 11.884], [6.586, 2.388, 9.924], [8.991, 2.382, 6.286], [5.299, 9.043, 7.185], [9.316, 6.219, 5.2], [4.908, 2.433, 18.514], [9.419, 1.585, 11.215], [4.609, 7.704, 7.768], [1.229, 3.753, 11.077], [6.518, 2.616, 11.538], [1.706, 0.111, 10.237], [9.418, 9.768, 7.548], [8.056, 2.135, 12.021], [6.999, 5.522, 9.652], [2.504, 3.425, 12.094], [4.118, 5.322, 9.571], [3.86, 3.095, 8.074], [1.38, 1.75, 6.645], [6.755, 5.609, 5.193], [3.445, 1.985, 10.284], [4.578, 7.854, 9.364], [10.026, 8.776, 5.199], [5.055, 3.831, 5.934], [6.311, 4.174, 11.864], [10.315, 0.536, 12.101], [8.08, 2.36, 7.64], [4.059, 6.723, 10.395], [9.655, 5.827, 11.402], [10.403, 7.181, 11.781], [10.437, 7.407, 7.398], [0.121, 2.589, 10.756], [5.292, 5.45, 5.866], [2.692, 6.386, 6.217], [2.7, 0.954, 9.308], [8.342, 5.941, 8.826], [5.303, 6.542, 11.474], [9.592, 5.572, 9.776], [0.071, 2.704, 6.559], [8.96, 0.892, 5.582], [1.858, 4.181, 9.633], [1.383, 0.096, 11.83], [0.246, 4.746, 11.914], [1.06, 7.954, 10.978], [9.948, 10.167, 6.05], [8.339, 5.241, 7.385], [8.464, 3.611, 5.367], [7.547, 1.513, 8.93], [8.792, 0.976, 9.836], [1.484, 9.028, 12.123], [5.106, 2.028, 12.22], [4.161, 2.634, 6.552], [5.199, 0.071, 7.7], [8.218, 5.172, 5.766], [0.951, 0.298, 6.047], [2.693, 2.35, 5.88], [10.4, 7.28, 5.767], [2.547, 5.174, 7.31], [3.906, 0.121, 8.679], [2.486, 7.104, 10.742], [8.208, 7.57, 8.667], [5.4, 6.366, 7.233], [3.919, 6.022, 5.183], [6.625, 0.3, 8.408], [1.715, 1.569, 8.209], [2.59, 0.917, 12.571], [4.995, 1.237, 6.574], [9.597, 8.398, 8.398], [3.162, 4.442, 8.638], [3.12, 7.67, 7.111], [1.366, 6.71, 5.366], [6.661, 5.611, 11.241], [5.448, 4.189, 21.118], [1.778, 9.732, 26.813], [1.778, 6.234, 26.817], [7.575, 9.574, 12.66], [4.032, 4.374, 22.622], [1.776, 2.732, 26.813], [6.697, 9.612, 21.526], [8.245, 8.463, 21.886], [4.152, 0.878, 22.678], [10.313, 6.194, 23.236], [2.058, 4.722, 22.403], [5.393, 2.701, 23.164], [5.098, 0.769, 16.909], [4.183, 4.484, 24.804], [3.762, 6.151, 21.187], [9.432, 4.49, 24.802], [2.928, 7.983, 26.389], [5.212, 6.172, 23.158], [0.013, 9.821, 23.102], [9.436, 7.982, 24.804], [3.129, 9.787, 22.342], [2.925, 0.982, 26.386], [6.703, 0.985, 25.0], [1.692, 5.927, 20.825], [0.342, 9.732, 25.284], [5.593, 6.234, 25.288], [3.752, 7.932, 22.574], [10.126, 7.965, 22.377], [9.429, 0.989, 24.801], [1.458, 4.484, 24.999], [9.469, 9.736, 26.752], [9.467, 2.737, 26.753], [10.468, 7.109, 15.023], [9.47, 6.234, 26.759], [8.116, 2.801, 22.766], [9.52, 3.661, 14.869], [6.663, 2.505, 21.429], [9.24, 4.472, 22.787], [6.707, 4.485, 24.998], [0.905, 1.138, 15.149], [0.174, 2.819, 23.141], [5.3, 8.143, 21.138], [4.179, 0.984, 24.803], [7.03, 6.234, 26.816], [4.22, 9.735, 26.761], [1.95, 4.245, 19.804], [8.843, 5.609, 19.846], [8.174, 0.984, 26.385], [3.075, 2.447, 22.057], [4.22, 6.232, 26.757], [8.179, 7.983, 26.387], [1.462, 7.983, 24.997], [2.925, 4.482, 26.387], [7.026, 2.736, 26.814], [6.71, 7.982, 24.999], [5.589, 2.735, 25.287], [7.028, 9.733, 26.814], [9.603, 1.091, 22.549], [10.232, 4.446, 21.047], [5.59, 9.733, 25.288], [7.87, 5.549, 21.755], [5.639, 9.794, 23.205], [0.34, 2.734, 25.284], [7.062, 6.39, 19.45], [8.177, 4.484, 26.387], [1.454, 0.983, 24.997], [1.315, 3.01, 21.228], [0.342, 6.235, 25.288], [10.292, 6.96, 20.497], [5.976, 6.169, 21.068], [4.184, 7.99, 24.806], [4.216, 2.734, 26.756], [5.444, 0.894, 21.12], [9.109, 4.187, 18.346], [2.353, 7.51, 19.112], [6.922, 9.659, 19.184], [2.848, 8.544, 18.905], [0.178, 8.474, 9.659], [6.951, 9.24, 18.097], [7.763, 5.97, 16.075], [1.715, 7.856, 16.35], [7.307, 2.966, 14.908], [7.805, 3.485, 19.939], [8.398, 3.157, 18.759], [9.815, 9.941, 17.769], [0.848, 7.486, 15.67], [5.868, 7.525, 14.422], [8.179, 9.697, 13.644], [0.249, 1.368, 20.989], [8.762, 9.824, 14.637], [5.004, 1.612, 17.7], [1.598, 2.015, 15.455], [4.152, 9.051, 14.099], [6.957, 8.824, 17.028], [8.258, 2.093, 18.207], [8.414, 3.309, 14.894], [2.3, 2.885, 15.762], [8.482, 6.355, 16.878], [3.126, 5.774, 14.444], [3.913, 5.23, 15.103], [1.81, 7.587, 22.136], [0.894, 1.111, 18.077], [3.344, 9.561, 18.711], [9.2, 6.755, 17.719], [5.009, 8.288, 14.253], [0.083, 0.298, 17.922], [7.951, 0.72, 21.449], [4.703, 4.709, 15.771]]}, "structure_after_r2SCAN": {"cell_angstrom": [10.5, 10.5, 32.0], "elements": "O Si O Si O O O Si Si Si Si O O O O O O O Si O O O O O O O O Si Si O O O Si Si Si Si O O O O O Si O Si Si O O Si O O O Si Si Si O O Si O O O O O O O O O O Si Si O O Si O O O O Hf O Hf O Hf O O O O O O O Hf O O O O Hf O Hf Hf Hf Hf Hf O O O O O O O O Hf Hf O O O O O O O O Hf Hf O O Hf O Hf O O Hf O Hf O Hf O O Hf O Hf O Hf Hf O Hf O O O O O O C O C O O O O C O C O C O O C C O O O C O C O C O O O O C C O O", "tags": "111000110111011110001100110111010010110011110001111000000001000001000001122112111111121221121221221122221211112111222112122222222112112122121122111111111111111111111111111111111111", "positions_angstrom": [[8.121, 5.973, 11.931], [3.486, 2.115, 11.884], [6.589, 2.389, 9.923], [8.991, 2.382, 6.286], [5.299, 9.043, 7.185], [9.316, 6.219, 5.2], [5.335, 2.21, 18.289], [9.416, 1.579, 11.215], [4.609, 7.704, 7.768], [1.225, 3.754, 11.073], [6.519, 2.604, 11.538], [1.702, 0.118, 10.235], [9.418, 9.768, 7.548], [8.05, 2.112, 12.018], [7.002, 5.506, 9.648], [2.5, 3.422, 12.083], [4.119, 5.32, 9.57], [3.86, 3.095, 8.074], [1.38, 1.75, 6.645], [6.755, 5.609, 5.193], [3.446, 1.981, 10.286], [4.583, 7.846, 9.364], [10.026, 8.776, 5.199], [5.055, 3.831, 5.934], [6.327, 4.164, 11.866], [10.312, 0.528, 12.098], [8.08, 2.36, 7.64], [4.061, 6.719, 10.396], [9.66, 5.827, 11.395], [10.402, 7.186, 11.77], [10.437, 7.407, 7.398], [0.109, 2.594, 10.765], [5.292, 5.45, 5.866], [2.692, 6.386, 6.217], [2.7, 0.955, 9.305], [8.342, 5.941, 8.826], [5.311, 6.523, 11.468], [9.597, 5.571, 9.77], [0.071, 2.704, 6.559], [8.96, 0.892, 5.582], [1.858, 4.175, 9.63], [1.379, 0.09, 11.824], [0.251, 4.753, 11.912], [1.066, 7.952, 10.966], [9.948, 10.167, 6.05], [8.339, 5.241, 7.385], [8.464, 3.611, 5.367], [7.547, 1.513, 8.926], [8.795, 0.977, 9.83], [1.489, 9.023, 12.112], [5.101, 2.033, 12.218], [4.161, 2.634, 6.552], [5.199, 0.071, 7.7], [8.218, 5.172, 5.766], [0.951, 0.298, 6.047], [2.693, 2.35, 5.88], [10.4, 7.28, 5.767], [2.547, 5.174, 7.31], [3.906, 0.121, 8.679], [2.49, 7.099, 10.738], [8.208, 7.57, 8.667], [5.4, 6.366, 7.233], [3.919, 6.022, 5.183], [6.625, 0.3, 8.408], [1.715, 1.569, 8.209], [2.584, 0.917, 12.558], [4.995, 1.237, 6.574], [9.597, 8.398, 8.398], [3.162, 4.442, 8.638], [3.12, 7.67, 7.111], [1.366, 6.71, 5.366], [6.671, 5.598, 11.235], [5.498, 3.852, 20.872], [1.79, 9.375, 26.566], [1.791, 5.877, 26.57], [7.847, 9.15, 12.391], [4.079, 4.016, 22.375], [1.789, 2.375, 26.567], [6.739, 9.255, 21.291], [8.257, 8.082, 21.658], [4.192, 0.516, 22.43], [10.366, 5.832, 22.97], [2.104, 4.351, 22.16], [5.429, 2.347, 22.908], [5.413, 0.344, 16.904], [4.195, 4.128, 24.557], [3.796, 5.808, 20.923], [9.445, 4.133, 24.556], [2.941, 7.626, 26.142], [5.243, 5.816, 22.901], [0.029, 9.466, 22.853], [9.449, 7.625, 24.557], [3.176, 9.426, 22.101], [2.938, 0.626, 26.139], [6.716, 0.628, 24.753], [1.728, 5.569, 20.593], [0.355, 9.375, 25.037], [5.606, 5.877, 25.041], [3.784, 7.57, 22.321], [10.157, 7.611, 22.133], [9.442, 0.632, 24.554], [1.47, 4.128, 24.752], [9.482, 9.379, 26.505], [9.48, 2.38, 26.507], [11.483, 6.726, 14.852], [9.483, 5.877, 26.512], [8.156, 2.447, 22.51], [9.739, 2.202, 15.099], [6.702, 2.149, 21.184], [9.288, 4.116, 22.541], [6.72, 4.129, 24.751], [1.524, 0.054, 15.239], [0.211, 2.465, 22.887], [5.346, 7.783, 20.899], [4.192, 0.627, 24.557], [7.042, 5.877, 26.57], [4.232, 9.378, 26.514], [2.01, 3.889, 19.566], [8.889, 5.249, 19.599], [8.187, 0.628, 26.138], [3.121, 2.081, 21.798], [4.232, 5.875, 26.51], [8.192, 7.626, 26.141], [1.475, 7.627, 24.751], [2.938, 4.125, 26.141], [7.039, 2.379, 26.568], [6.722, 7.626, 24.753], [5.602, 2.378, 25.04], [7.041, 9.376, 26.567], [9.637, 0.734, 22.305], [10.274, 4.084, 20.791], [5.603, 9.376, 25.042], [7.911, 5.181, 21.495], [5.683, 9.452, 22.959], [0.352, 2.378, 25.038], [7.139, 6.075, 19.194], [8.19, 4.128, 26.14], [1.466, 0.626, 24.75], [1.363, 2.65, 20.979], [0.354, 5.878, 25.041], [10.314, 6.605, 20.248], [6.03, 5.825, 20.815], [4.197, 7.633, 24.56], [4.229, 2.377, 26.509], [5.483, 0.541, 20.862], [9.096, 3.839, 18.053], [2.315, 7.07, 18.754], [7.039, 9.204, 18.97], [2.796, 8.137, 18.701], [0.181, 8.48, 9.654], [7.168, 8.707, 17.922], [8.63, 5.572, 15.461], [2.756, 7.862, 15.845], [7.463, 1.775, 15.047], [7.864, 3.116, 19.69], [8.418, 2.805, 18.496], [10.168, 9.766, 18.209], [1.87, 7.296, 15.341], [6.045, 7.433, 14.291], [8.511, 9.055, 13.347], [0.272, 1.013, 20.738], [9.159, 8.971, 14.309], [5.384, 1.283, 17.59], [2.198, 1.003, 15.327], [4.388, 8.763, 13.345], [7.293, 8.258, 16.871], [8.29, 1.734, 17.942], [8.601, 1.988, 15.095], [2.884, 1.946, 15.405], [9.111, 5.94, 16.432], [3.816, 5.295, 14.516], [4.605, 4.639, 15.065], [1.844, 7.242, 21.871], [0.919, 1.205, 17.954], [3.272, 9.181, 18.626], [9.577, 6.352, 17.435], [5.214, 8.094, 13.816], [0.272, 0.252, 18.097], [7.981, 0.363, 21.217], [5.393, 3.989, 15.611]]}, "run_times": ["melt and quench of 2 cells with the learned potential PET-MAD, 64 runs (180 atoms): 2,877 to 6,051 s each on 4 vCPUs (AMD EPYC, Intel Xeon).", "r²SCAN relaxation, 117 runs (180 atoms): 285 to 1,718 s each on 16 vCPUs (AMD EPYC, Intel Xeon).", "HSE06 single point, 3 runs (180 atoms): 545 to 676 s each on 16 vCPUs (AMD EPYC).", "r²SCAN relaxation, 4 runs (180 atoms): 902 to 1,943 s each on 16 vCPUs (AMD EPYC, Intel Xeon)."]}